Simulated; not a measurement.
{"material": "amorphous SiO₂/largely crystalline HfO₂ with an oxide layer of 75% P and 25% Po", "family": "dipole layers between amorphous silica and largely crystalline hafnia", "design": {"dopant": "P", "codopant": "Po", "share": 25}, "added_cations_1e14_per_cm2": {"P": 5.44, "Po": 1.81}, "method": "Learned potentials made this structure. NEP89 quenched the two films, and PET-MAD relaxed them, and then, with every mass set to 25 u, melted the middle of the stack at 5000 K, held it at 3200 K for 4.5 ps, cooled it to 1400 K in 9 ps and then to 100 K, and relaxed it. r²SCAN at 500 eV (PAW, Γ point, dipole correction) then relaxed it for up to 12 steps, towards 0.12 eV/Å. Atoms tagged 0 stayed where the potentials put them, and those tagged 2 moved as one body. The undoped stacks' and crystalline oxides' values were calculated beforehand in the DFT code, with the same PAW files. A threshold shift is the vacuum step of a blank, which is the same stack with a layer of HfO₂, less this stack's. In trials with P alone, no chain of bonds joined the silica to the hafnia in 3 of 16 cells. The shift of such a cell is that of two separate faces with the oxide between them, and not of a bonded gate stack.", "check_against_measurements": "This method missed its check: for six elements, differences between mean shifts were 0.32 V off, where 0.25 was allowed and predicting no change gives 0.44. That supports a large change's direction, and not its size. The other quantities are unchecked. No measured shift was compared for P. No measured shift was compared for Po.", "limits": "There is no silicon channel, gate metal or fixed charge, and the layer was put at the interface by hand. The potentials have no explicit long-range electrostatics. PET-MAD's energies favour large dipoles more than r²SCAN's do, so it probably exaggerates differences between layers. The slab's free faces can set its gap. The melt's height is fixed by an assumed volume for each oxide, which the added thickness mostly repeats.", "note": "This is one small glass. Its step scatters from glass to glass by 0.6 to 1.2 V, depending on the layer, so only the mean of many is a prediction. A state's shares are as the DFT code divides it among the atoms, and another division would give other shares.", "zero_of_the_shifts": "The blank only adds HfO₂ to HfO₂, which should shift nothing, yet its vacuum step lies 0.26 ± 0.05 V from that of the stack with no layer, for an unknown cause. So the zero of these shifts is unsure by about that much, and those from the blank were mostly more negative than the measured ones.", "threshold_shift_of_all_cells_V": {"mean": -1.216, "standard_error": 0.086, "cells": 121, "mean_from_the_stack_with_no_layer": -0.967}, "r2SCAN": {"vacuum_step_hafnia_less_silica_eV": -1.247, "slab_gap_eV": 3.591, "highest_filled_state_shares": {"O": 0.95, "Si": 0.0, "Hf": 0.04, "P": 0.0, "Po": 0.01}, "lowest_empty_state_shares": {"O": 0.45, "Si": 0.0, "Hf": 0.53, "P": 0.0, "Po": 0.01}, "threshold_shift_V": -0.379, "largest_force_left_eV_per_angstrom": 0.053, "dopants": {"P": {"effective_coordination_number": 3.92, "oxygen_bond_angstrom": 1.536, "share_of_its_oxygens_on_Si": 0.14, "share_of_its_oxygens_on_Hf": 0.77}, "Po": {"effective_coordination_number": 3.93, "oxygen_bond_angstrom": 2.099, "share_of_its_oxygens_on_Si": 0.22, "share_of_its_oxygens_on_Hf": 0.78}}, "Si_O_Si_bridges": 45, "oxygens_on_one_Si": 6, "O_O_bonds": 0}, "structure_from_the_learned_potentials": {"cell_angstrom": [10.5, 10.5, 30.0], "elements": "O O O Si O Si Si Si O O O O O O Si O Si Si O O O O O O Si O Si O O Si Si Si O Si O O O Si Si O O O O O O O O Si O O O Si O Si O O O O O O Si O Si O Si O Si O Si O Si O O O O O O O Hf O O O O O O Hf Hf Hf O Hf O Hf O O Hf O O O O O O O O O O Hf O O Hf O O O O Hf O Hf Hf O O O O Hf O Hf O O Hf O O O Hf Hf O O Hf Hf Hf Hf O Hf Hf O O Hf O O O P Po O O Po O O O O O P O O P O O O O P O P O P O", "tags": "101000111111111001111000110001010101111100111011101011100000001001110000112112112122122211111222121211211222112211112222212112211111212222212221111111111111111111111111111", "positions_angstrom": [[5.423, 7.548, 11.2], [4.009, 0.845, 5.623], [0.957, 3.248, 12.409], [4.506, 9.771, 5.738], [3.148, 3.468, 6.09], [2.521, 4.906, 6.687], [3.74, 4.889, 9.545], [9.068, 2.975, 9.126], [4.094, 9.781, 11.848], [9.089, 4.459, 11.974], [8.977, 10.37, 12.043], [0.137, 8.361, 12.296], [3.089, 6.03, 10.409], [7.431, 5.839, 13.354], [6.647, 2.612, 11.177], [4.399, 2.02, 7.983], [7.486, 9.611, 5.93], [4.007, 2.012, 9.604], [1.571, 8.297, 14.486], [3.008, 0.899, 10.236], [6.523, 9.663, 12.281], [7.993, 0.663, 5.788], [10.472, 0.589, 6.173], [8.596, 8.468, 5.515], [5.413, 9.169, 11.235], [7.447, 6.071, 10.58], [9.773, 7.464, 6.071], [3.448, 8.718, 5.027], [9.188, 4.302, 8.2], [3.048, 0.524, 11.86], [3.411, 1.947, 6.686], [7.627, 5.096, 11.878], [0.634, 7.739, 5.182], [0.078, 4.125, 11.402], [2.069, 1.305, 7.344], [1.772, 10.249, 12.513], [2.411, 7.592, 12.11], [9.324, 8.859, 11.61], [1.768, 6.787, 10.865], [7.758, 2.86, 10.04], [2.666, 6.396, 5.979], [0.243, 10.16, 8.568], [9.261, 8.63, 10.026], [3.286, 3.418, 9.958], [0.665, 5.608, 11.062], [9.349, 5.873, 5.998], [5.78, 9.73, 9.737], [1.576, 8.701, 12.946], [1.234, 7.826, 9.715], [8.902, 1.745, 8.066], [5.388, 1.954, 10.453], [9.834, 4.478, 6.712], [5.319, 5.118, 9.729], [7.586, 0.224, 12.782], [10.35, 3.132, 10.111], [1.863, 9.152, 6.867], [10.144, 7.732, 7.648], [6.03, 9.548, 5.157], [9.42, 3.087, 5.907], [0.948, 4.583, 6.861], [9.185, 1.55, 6.466], [3.348, 5.159, 8.044], [5.98, 6.559, 10.029], [7.209, 9.273, 7.492], [2.166, 7.961, 5.753], [7.175, 1.707, 12.417], [0.008, 8.582, 8.973], [6.423, 4.031, 11.913], [1.078, 0.036, 7.228], [4.611, 9.432, 7.336], [5.838, 8.989, 8.29], [5.655, 7.423, 8.679], [1.799, 6.262, 19.978], [4.426, 0.846, 17.618], [1.662, 4.481, 24.921], [7.842, 2.225, 19.235], [0.461, 8.131, 21.329], [4.101, 0.972, 24.971], [0.82, 1.805, 17.146], [0.189, 4.522, 21.327], [1.697, 2.734, 22.964], [10.102, 9.446, 19.021], [1.661, 0.981, 24.917], [6.914, 7.975, 24.922], [2.74, 3.618, 20.53], [5.539, 4.475, 23.448], [0.29, 4.478, 23.445], [8.207, 6.224, 24.545], [4.304, 6.598, 20.293], [1.011, 2.762, 20.464], [7.763, 10.442, 14.411], [3.117, 5.375, 21.263], [0.234, 7.832, 17.036], [4.104, 4.474, 24.972], [5.538, 0.973, 23.448], [9.352, 0.977, 24.973], [6.631, 9.738, 19.046], [1.699, 9.726, 22.963], [1.267, 1.245, 19.135], [9.354, 4.476, 24.971], [4.416, 8.661, 18.471], [3.193, 10.307, 20.5], [9.67, 2.729, 23.155], [7.666, 4.566, 20.572], [6.709, 6.781, 18.737], [8.205, 9.724, 24.547], [9.675, 9.729, 23.158], [4.422, 2.724, 23.158], [1.278, 9.964, 20.491], [3.386, 1.793, 12.761], [6.949, 6.226, 22.962], [9.673, 6.226, 23.152], [6.018, 8.195, 21.305], [4.495, 2.783, 17.516], [8.373, 7.347, 20.817], [0.912, 6.654, 15.412], [8.204, 2.726, 24.548], [4.424, 9.723, 23.155], [6.95, 9.72, 22.964], [6.913, 4.478, 24.918], [1.663, 7.974, 24.915], [6.552, 2.909, 20.73], [1.7, 6.222, 22.959], [6.167, 8.245, 17.608], [9.146, 1.85, 17.121], [4.424, 6.224, 23.155], [0.288, 0.979, 23.448], [0.34, 1.03, 21.387], [6.063, 0.833, 21.191], [5.264, 4.524, 21.373], [3.153, 7.131, 18.709], [4.785, 0.247, 19.432], [9.355, 7.974, 24.968], [2.571, 2.748, 17.157], [0.291, 7.975, 23.443], [5.542, 7.973, 23.448], [2.955, 6.223, 24.544], [2.954, 2.725, 24.546], [4.104, 7.973, 24.972], [10.173, 6.393, 20.691], [2.955, 9.722, 24.546], [6.947, 2.724, 22.965], [6.911, 0.974, 24.918], [6.53, 6.212, 20.597], [0.032, 5.066, 16.6], [4.2, 5.228, 18.091], [9.466, 6.905, 14.472], [7.988, 2.603, 17.748], [7.604, 9.427, 20.871], [1.834, 8.773, 18.667], [0.853, 2.174, 15.133], [2.184, 3.226, 14.046], [8.305, 7.805, 12.34], [7.158, 7.977, 14.465], [5.254, 6.754, 16.365], [5.758, 9.502, 15.774], [5.047, 2.474, 19.447], [8.205, 7.113, 13.713], [6.649, 2.622, 17.042], [0.763, 10.278, 16.901], [9.906, 4.716, 17.913], [7.987, 8.984, 16.566], [8.445, 4.166, 17.694], [4.376, 4.388, 15.794], [1.53, 5.234, 14.274], [7.177, 9.338, 15.338], [2.801, 6.453, 16.602], [4.214, 5.663, 16.591], [0.207, 3.564, 18.598], [0.51, 9.089, 17.829], [9.753, 5.924, 18.812]]}, "structure_after_r2SCAN": {"cell_angstrom": [10.5, 10.5, 30.0], "elements": "O O O Si O Si Si Si O O O O O O Si O Si Si O O O O O O Si O Si O O Si Si Si O Si O O O Si Si O O O O O O O O Si O O O Si O Si O O O O O O Si O Si O Si O Si O Si O Si O O O O O O O Hf O O O O O O Hf Hf Hf O Hf O Hf O O Hf O O O O O O O O O O Hf O O Hf O O O O Hf O Hf Hf O O O O Hf O Hf O O Hf O O O Hf Hf O O Hf Hf Hf Hf O Hf Hf O O Hf O O O P Po O O Po O O O O O P O O P O O O O P O P O P O", "tags": "101000111111111001111000110001010101111100111011101011100000001001110000112112112122122211111222121211211222112211112222212112211111212222212221111111111111111111111111111", "positions_angstrom": [[5.333, 7.644, 11.207], [4.009, 0.845, 5.623], [0.841, 3.383, 12.464], [4.506, 9.771, 5.738], [3.148, 3.468, 6.09], [2.521, 4.906, 6.687], [3.679, 4.91, 9.563], [9.006, 2.99, 9.121], [4.057, 9.895, 11.903], [8.973, 4.536, 12.038], [8.998, 10.403, 12.032], [0.061, 8.296, 12.262], [2.965, 6.02, 10.411], [7.291, 5.955, 13.398], [6.6, 2.692, 11.153], [4.399, 2.02, 7.983], [7.486, 9.611, 5.93], [3.976, 2.027, 9.601], [1.446, 8.436, 14.467], [2.966, 0.933, 10.238], [6.506, 9.8, 12.195], [7.993, 0.663, 5.788], [10.472, 0.589, 6.173], [8.596, 8.468, 5.515], [5.343, 9.271, 11.227], [7.364, 6.146, 10.644], [9.773, 7.464, 6.071], [3.448, 8.718, 5.027], [9.188, 4.302, 8.2], [2.948, 0.597, 11.875], [3.411, 1.947, 6.686], [7.518, 5.173, 11.941], [0.634, 7.739, 5.182], [-0.055, 4.198, 11.428], [2.069, 1.305, 7.344], [1.65, 10.251, 12.384], [2.35, 7.602, 12.128], [9.269, 8.878, 11.594], [1.675, 6.814, 10.881], [7.635, 2.97, 9.951], [2.666, 6.396, 5.979], [0.243, 10.16, 8.568], [9.202, 8.646, 10.009], [3.242, 3.428, 9.943], [0.534, 5.667, 11.056], [9.349, 5.873, 5.998], [5.708, 9.772, 9.708], [1.487, 8.734, 12.906], [1.197, 7.867, 9.726], [8.902, 1.745, 8.066], [5.33, 1.986, 10.5], [9.834, 4.478, 6.712], [5.241, 5.175, 9.803], [7.598, 0.316, 12.72], [10.224, 3.15, 10.185], [1.863, 9.152, 6.867], [10.144, 7.732, 7.648], [6.03, 9.548, 5.157], [9.42, 3.087, 5.907], [0.948, 4.583, 6.861], [9.185, 1.55, 6.466], [3.348, 5.159, 8.044], [5.904, 6.618, 10.072], [7.209, 9.273, 7.492], [2.166, 7.961, 5.753], [7.251, 1.81, 12.346], [-0.032, 8.597, 8.974], [6.34, 4.081, 11.944], [1.078, 0.036, 7.228], [4.611, 9.432, 7.336], [5.838, 8.989, 8.29], [5.655, 7.423, 8.679], [1.496, 6.761, 20.018], [4.131, 1.257, 17.651], [1.352, 4.97, 24.96], [7.503, 2.66, 19.284], [0.137, 8.62, 21.37], [3.791, 1.461, 25.01], [0.507, 2.208, 17.181], [-0.11, 5.009, 21.365], [1.387, 3.224, 23.003], [9.802, 9.799, 19.01], [1.351, 1.47, 24.956], [6.603, 8.465, 24.961], [2.409, 4.109, 20.553], [5.228, 4.964, 23.487], [-0.02, 4.967, 23.485], [7.896, 6.713, 24.585], [3.99, 7.063, 20.322], [0.694, 3.228, 20.51], [7.704, 10.553, 14.357], [2.789, 5.853, 21.298], [0.048, 8.207, 17.03], [3.793, 4.963, 25.011], [5.228, 1.462, 23.488], [9.041, 1.466, 25.012], [6.353, 10.179, 19.07], [1.389, 10.215, 23.002], [0.95, 1.683, 19.177], [9.044, 4.965, 25.01], [4.133, 9.102, 18.484], [2.889, 10.742, 20.526], [9.36, 3.218, 23.195], [7.331, 5.029, 20.602], [6.415, 7.243, 18.772], [7.895, 10.213, 24.586], [9.365, 10.218, 23.197], [4.112, 3.213, 23.197], [0.967, 10.434, 20.499], [3.158, 1.854, 12.826], [6.638, 6.716, 23.001], [9.363, 6.716, 23.191], [5.685, 8.679, 21.334], [4.175, 3.202, 17.559], [8.051, 7.826, 20.846], [0.703, 6.872, 15.454], [7.894, 3.215, 24.587], [4.113, 10.212, 23.194], [6.639, 10.21, 23.004], [6.603, 4.967, 24.957], [1.353, 8.464, 24.954], [6.204, 3.374, 20.766], [1.389, 6.712, 22.998], [5.892, 8.684, 17.625], [8.828, 2.302, 17.168], [4.113, 6.713, 23.194], [-0.023, 1.469, 23.487], [0.03, 1.497, 21.426], [5.762, 1.306, 21.226], [4.931, 4.998, 21.416], [2.868, 7.587, 18.723], [4.494, 0.675, 19.471], [9.045, 8.463, 25.007], [2.238, 3.199, 17.222], [-0.02, 8.464, 23.482], [5.231, 8.462, 23.487], [2.644, 6.712, 24.583], [2.643, 3.215, 24.586], [3.793, 8.462, 25.011], [9.871, 6.879, 20.718], [2.644, 10.212, 24.585], [6.637, 3.214, 23.004], [6.6, 1.464, 24.957], [6.206, 6.676, 20.625], [-0.276, 5.395, 16.665], [3.958, 5.585, 18.172], [9.272, 7.104, 14.528], [7.662, 3.04, 17.798], [7.288, 9.87, 20.903], [1.565, 9.225, 18.696], [0.635, 2.462, 15.168], [2.017, 3.41, 14.092], [8.182, 7.917, 12.356], [6.96, 8.134, 14.461], [4.949, 7.157, 16.454], [5.587, 9.801, 15.66], [4.711, 2.915, 19.488], [8.025, 7.262, 13.737], [6.331, 3.059, 17.086], [0.467, 10.683, 16.93], [9.576, 5.126, 17.986], [7.761, 9.211, 16.564], [8.109, 4.604, 17.766], [4.122, 4.773, 15.858], [1.341, 5.394, 14.398], [7.008, 9.526, 15.293], [2.524, 6.776, 16.687], [3.954, 6.028, 16.679], [-0.144, 3.98, 18.691], [0.242, 9.47, 17.835], [9.456, 6.36, 18.849]]}, "run_times": ["melt and quench of 2 cells with the learned potential PET-MAD, 64 runs (171 atoms): 2,550 to 6,141 s each on 4 vCPUs (AMD EPYC, Intel Xeon).", "r²SCAN relaxation, 126 runs (171 atoms): 370 to 3,231 s each on 16 vCPUs (AMD EPYC, Intel Xeon).", "HSE06 single point, 4 runs (171 atoms): 713 to 1,000 s each on 16 vCPUs (AMD EPYC)."]}